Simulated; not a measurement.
{"formula": "PtAgBi", "space_group": "F-43m", "property": "plasma frequency and Fermi velocity", "method": {"name": "r²SCAN", "program": "The DFT code and BoltzTraP2 26.3.1", "known_error": "In our tests on 28 metals, its plasma frequencies missed the measured ones by 13% in the median and were mostly too high, most of all in the magnets Fe and FeSn, at 1.7 and 2.6 times the measured."}, "notes": ["BoltzTraP2 interpolated the bands from 104 irreducible k-points. The sums over the Fermi surface are at 300 K, without spin–orbit coupling. The plasma frequency is Drude's, unscreened. All electrons are taken to have one mean free path λ, which isn't calculated. Correlations that make electrons heavier are left out."], "structure": {"cell": {"a": 6.473}, "sites": [["Pt", "4a", 0, 0, 0], ["Ag", "4c", 0.25, 0.25, 0.25], ["Bi", "4d", 0.75, 0.75, 0.75]], "relaxed_in": "r²SCAN", "starting_structure": "a calculated one from the Alexandria database"}, "values": {"plasma_frequency_eV": 6.14, "rms_fermi_velocity_1e5_m_per_s": 9.08, "resistivity_times_mean_free_path_1e-16_ohm_m2": 11.9}, "ground_state": {"method": "r²SCAN", "program": "dft", "energy_above_hull_meV_per_atom": 85, "magnetic_order": "none"}, "notes_on_the_results": {"notes": ["On their own k-mesh, these sums have 0.39 states per eV and atom at the Fermi level."]}, "run_times": {"this_property": ["r²SCAN single point with band energies, 3 runs (3 atoms, 9×9×9 k-mesh): from 11 s (bands at 47 k-points) to 18 s (bands at 320 k-points) on 4 vCPUs (Intel Xeon), summing to 43 s.", "BoltzTraP2, band interpolation and Boltzmann transport, 2 runs (3 atoms, 3 bands): 8 s (47 irreducible k-points) and 8 s (104 irreducible k-points) on 4 vCPUs (AMD EPYC).", "Together these used 3.9 vCPU-minutes."]}}